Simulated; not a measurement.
{"formula": "K2AgBr4", "space_group": "P4/mmm", "property": "refractive index and optical absorption", "method": {"name": "r²SCAN+rVV10 by independent particles, moved to HSE06's gap, without excitons, local fields, phonons or spin–orbit coupling", "program": "dft", "known_error": "We have no test on magnets, and in our tests on 54 other crystals with direct gaps over 1.2 eV, it missed the refractive index measured below the gap by 3% on average."}, "notes": ["The onsets share the error of HSE06's gap. We have no test on such magnets, and in our tests on 44 magnetic insulators of 3d metals HSE06 missed the measured gap by 0.7 eV on average.", "The remaining notes are on the crystal's structure and ground state.", "r²SCAN+rVV10 can choose the wrong magnetic order, or give one to a crystal that really has none."], "caution": "Some of these results are doubtful; see the notes after them.", "values": {"refractive_index_at_long_wavelengths": 2.57, "electronic_permittivity": 6.62, "refractive_index_at_589_nm": 1.88, "refractive_index_at_589_nm_by_polarisation": {"across c": 1.98, "along c": 1.67}, "birefringence_at_long_wavelengths": 1.24, "birefringence_at_589_nm": 0.312, "abbe_number": null, "onset_of_direct_absorption_at_1_per_μm_eV": 1.24, "onset_above_band_gap_eV": 0.08, "onset_of_direct_absorption_at_10_per_μm_eV": 1.24, "direct_absorption_at_589_nm_per_μm": 0.17, "efficiency_of_an_ideal_solar_cell_0.5_μm_thick_by_direct_absorption_percent": 25.3}, "structure": {"cell": {"a": 7.431, "c": 4.167}, "sites": [["K", "2e", 0, 0.5, 0.5], ["Ag", "1a", 0, 0, 0], ["Br", "4j", 0.2458, 0.2458, 0]], "relaxed_in": "r²SCAN+rVV10", "starting_structure": "a calculated one, made by putting other elements into a structure from the Materials Project or the Crystallography Open Database and relaxing it with the learned potential PET-OMat"}, "ground_state": {"method": "r²SCAN+rVV10", "program": "dft", "energy_above_hull_meV_per_atom": 33, "magnetic_order": "antiferromagnetic"}, "notes_on_the_results": {"notes": ["Every transition is moved up by 0.78 eV, which makes the least direct gap 1.24 eV, as in HSE06. The band gap in HSE06 is 1.15 eV, and without phonons nothing is absorbed between the two.", "The transition across r²SCAN+rVV10's least direct gap is forbidden or nearly so: its Kane energy 2|p|²/m is under 0.01 eV. The first transition at that point whose mean Kane energy is 1 eV or more lies 2.32 eV higher. But absorption is strong just above that gap, so the transition across the least direct gap doesn't describe the edge.", "Up to 8 eV, the mean ε₂, smoothed by 0.1 eV, has 5 peaks, of which the lowest in energy and the most prominent are 20 at 1.3 eV, 4.9 at 2.5 eV, 2.0 at 3.7 eV and 2.7 at 7.4 eV.", "Light of 589 nm lies above the direct gap, so the index there is the real part of a complex one, which we haven't tested and which can change fast with the wavelength. The mean index rises by 0.2504 from 656 to 486 nm, for an Abbe number of 3.6, which doesn't count, since the crystal absorbs at or near those wavelengths.", "Sunlight (AM1.5G) offers 42.3 mA/cm² above the band gap of 1.15 eV, of which a film 500 nm thick on a mirror, with no reflection at its front, absorbs 32.2 by direct transitions. With only the radiative loss of a perfect absorber with that gap, a film's efficiency would be 25.3%. That is as uncertain as the absorption near the edge.", "The shift exceeds the gap that it corrects, so the strength of the absorption near the edge is uncertain. Where that absorption is strong, the index is uncertain too, even at long wavelengths. In a magnet one shift for all transitions is crude, and those within an ion's own shell, which colour many such crystals, are missing.", "The remaining notes are on the crystal's structure and ground state.", "In r²SCAN+rVV10, a gap as narrow as this crystal's is often half the real one, or less."]}, "run_times": {"this_property": ["HSE06 single point with band energies (14 atoms, 3×3×3 k-mesh, bands at 4 k-points, spin-polarised): 42 s on 16 vCPUs (AMD EPYC).", "r²SCAN+rVV10 single point with independent-particle optics (14 atoms, 96 k-points, 48-point k-mesh for the optics, 145 bands, k·p interpolation between the k-points, spin-polarised): 39 s on 16 vCPUs (AMD EPYC).", "r²SCAN+rVV10 single point with independent-particle optics (14 atoms, 96 k-points, 1 k-point for the optics, 19 empty bands, spin-polarised): 24 s on 16 vCPUs (AMD EPYC).", "Together these used 28 vCPU-minutes."]}}